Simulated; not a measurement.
{"formula": "CsRbCdH4", "space_group": "Cmcm", "property": "refractive index and optical absorption", "method": {"name": "r²SCAN by independent particles, moved to HSE06's gap, without excitons, local fields, phonons or spin–orbit coupling", "program": "dft", "known_error": "In our tests on 54 crystals with direct gaps over 1.2 eV, it missed the refractive index measured below the gap by 3% on average, while Abbe numbers were about a quarter too high, and absorption near the edge was often only half the measured."}, "notes": ["Coordinates of k are in the reciprocal axes of the conventional cell.", "The remaining notes are on the crystal's structure and ground state.", "The gap in r²SCAN is typically 20 to 30% too narrow, by our tests."], "structure": {"cell": {"a": 6.37, "b": 11.051, "c": 9.43}, "sites": [["Cs", "4a", 0, 0, 0], ["Rb", "4c", 0, 0.3033, 0.25], ["Cd", "4c", 0, 0.6398, 0.25], ["H", "8f", 0, 0.2692, 0.5886], ["H", "8g", 0.2299, 0.5411, 0.25]], "relaxed_in": "r²SCAN", "starting_structure": "a calculated one from the Alexandria database"}, "values": {"refractive_index_at_long_wavelengths": 1.7, "electronic_permittivity": 2.91, "refractive_index_at_589_nm": 1.75, "birefringence_at_long_wavelengths": 0.004, "birefringence_at_589_nm": 0.004, "abbe_number": 20, "onset_of_direct_absorption_at_1_per_μm_eV": 4.44, "onset_above_band_gap_eV": 0.27, "onset_of_direct_absorption_at_10_per_μm_eV": 4.81, "direct_absorption_at_589_nm_per_μm": 0, "efficiency_of_an_ideal_solar_cell_0.5_μm_thick_by_direct_absorption_percent": 0.0}, "ground_state": {"method": "r²SCAN", "program": "dft", "energy_above_hull_meV_per_atom": 41, "magnetic_order": "none"}, "notes_on_the_results": {"notes": ["Every transition is moved up by 0.56 eV, which makes the least direct gap 4.35 eV, as in HSE06. The band gap in HSE06 is 4.17 eV, and without phonons nothing is absorbed between the two.", "The transition across r²SCAN's least direct gap, at the zone-boundary point k = (0, 1, 0), is allowed: its Kane energy 2|p|²/m is 1.34 eV, as a mean over polarisations (4.0 along a, 0.00 along b and 0.00 along c).", "Some polarisation reaches 1 per μm at 4.36 eV, and at 4.69 eV all of them do, a spread of 0.33 eV. By axis, it is first reached at 4.36 eV along a, 4.64 eV along b and 4.69 eV along c.", "Up to 11 eV, the mean ε₂, smoothed by 0.1 eV, has peaks of 4.1 at 5.8 eV and 3.2 at 7.3 eV.", "The onsets share the error of HSE06's gap. In our tests on crystals other than halides to which it gave 4 to 6 eV, HSE06 missed 14 measured band gaps by 0.4 eV on average, nearly always too narrow, and 28 edges of absorption by as much, either way."]}, "run_times": {"this_property": ["HSE06 single point with band energies (14 atoms, 18 k-points, bands at 5 k-points): 12 s on 16 vCPUs (Intel Xeon).", "r²SCAN single point with independent-particle optics (14 atoms, 75 k-points, 104 bands, k·p interpolation between the k-points): 69 s on 4 vCPUs (Intel Xeon).", "r²SCAN single point with independent-particle optics (14 atoms, 75 k-points, 1 k-point for the optics, 32 empty bands): 13 s on 4 vCPUs (Intel Xeon).", "Together these used 8.7 vCPU-minutes."]}}